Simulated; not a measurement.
{"formula": "In2Ga3Bi2", "space_group": "C2/m", "property": "plasma frequency and Fermi velocity", "method": {"name": "r²SCAN+rVV10", "program": "The DFT code and BoltzTraP2 26.3.1", "known_error": "In our tests on 28 metals, its plasma frequencies missed the measured ones by 13% in the median and were mostly too high, most of all in the magnets Fe and FeSn, at 1.7 and 2.6 times the measured."}, "notes": ["BoltzTraP2 interpolated the bands from 15457 irreducible k-points. The sums over the Fermi surface are at 300 K, without spin–orbit coupling. The plasma frequency is Drude's, unscreened. All electrons are taken to have one mean free path λ, which isn't calculated. Correlations that make electrons heavier are left out."], "structure": {"cell": {"a": 12.388, "b": 4.149, "c": 6.891, "beta": 100.58}, "sites": [["In", "4i", 0.1448, 0, 0.6717], ["Ga", "2a", 0, 0, 0], ["Ga", "4i", 0.2143, 0, 0.1089], ["Bi", "4i", 0.4146, 0, 0.6865]], "relaxed_in": "r²SCAN+rVV10", "starting_structure": "a calculated one from the Alexandria database"}, "values": {"plasma_frequency_eV": 6.72, "rms_fermi_velocity_1e5_m_per_s": 10.1, "resistivity_times_mean_free_path_1e-16_ohm_m2": 11.8, "lowest_plasma_frequency_eV": 5.58, "highest_plasma_frequency_eV": 7.37, "resistivity_times_mean_free_path_along_best_axis_1e-16_ohm_m2": 10.2, "resistivity_times_mean_free_path_along_worst_axis_1e-16_ohm_m2": 15.5}, "ground_state": {"method": "r²SCAN+rVV10", "program": "dft", "energy_above_hull_meV_per_atom": 116, "magnetic_order": "none"}, "notes_on_the_results": {"notes": ["The plasma frequency is 7.37 eV along b, 7.07 along c and 5.58 normal to the bc plane, with a root mean square of 6.72. On their own k-mesh, these sums have 0.42 states per eV and atom at the Fermi level.", "The resistivity times λ is 10.2 × 10⁻¹⁶ Ω m² along b, 10.9 at 2° from c and 15.5 at 2° from the normal to the bc plane, with a harmonic mean of 11.8."]}, "run_times": {"this_property": ["r²SCAN+rVV10 single point with band energies, 18 runs (7 atoms, 288 k-points): from 8 s (bands at 121 k-points) to 46 s (bands at 2,576 k-points) on 16 vCPUs, summing to 7.9 min.", "BoltzTraP2, band interpolation and Boltzmann transport, 4 runs (7 atoms, 5 bands): from 9 s (348 irreducible k-points) to 34 s (2,471 irreducible k-points) on 4 vCPUs (AMD EPYC), summing to 64 s.", "BoltzTraP2, band interpolation and Boltzmann transport, 2 runs (7 atoms, 5 bands): 2.8 min (7,352 irreducible k-points) and 13 min (15,457 irreducible k-points) on 32 vCPUs (AMD EPYC).", "Together these used 11 vCPU-hours."]}}